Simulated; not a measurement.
{"formula": "KCrO2", "space_group": "R-3m", "property": "orbital make-up of the electronic states", "method": {"name": "r²SCAN+U (U = 1 eV on Cr), with Löwdin's projections of the states", "program": "our DFT code", "known_error": "In our tests on eleven compounds of Cr to Ni, VASP's U, which acts on other orbitals than our DFT code's, gave the d states 1 to 9 points more of the valence edge, in one made the lowest empty state another band's, and moved the d states' centre up by up to 0.4 eV and the anion's p down by up to 0.6 in the five where those were compared, while another choice of orbitals often changes a share by 10 to 60% of itself."}, "notes": ["Our DFT code projects the states on free atoms' orbitals, made orthogonal by Löwdin's method, and our own script averages over energy, so counts and shares are approximate.", "A shell's centre is the mean energy of the middle 80% of its filled states, over all its element's atoms, and its marks are the means around their 10% and 90% points. Its count includes its share of the bonds, so a formally empty shell has one too.", "What a shell has below the lowest energy that is counted, as in the 2s bands of N, O and F, is left out, so its count can be short.", "Energies are from the valence-band top, and states are counted down to −12 eV, or −17 for K 3p. A shell may have gaps between its marks, so its centre is a mean and needn't be a level. Weight in a distant band can pull a mark far out, and the centre too.", "The U lowers the filled states of the shell that it acts on and raises the empty ones, so these figures depend on its size.", "The shares of the highest filled and the lowest empty state are means over any states that are degenerate with them. Those within 0.3 eV can differ, since a flatter band nearby can outweigh that state.", "The rest of the states lies in shells that aren't named, such as most elements' outer s, or in no orbital, as between the atoms. Most metals' empty p shells aren't projected on, so their neighbours' counts and shares take in part of that weight.", "The remaining notes are on the crystal's structure and ground state.", "In our tests on oxides, the gap in r²SCAN with a U missed measured ones by 0.5 eV on average, and was about as often too wide as too narrow.", "r²SCAN+U can choose the wrong magnetic order, or give one to a crystal that really has none."], "caution": "The crystal's structure or ground state is in some doubt; see the notes after the results.", "structure": {"cell": {"a": 3.055, "c": 17.85}, "sites": [["K", "3a", 0, 0, 0], ["Cr", "3b", 0, 0, 0.5], ["O", "6c", 0, 0, 0.2236]], "relaxed_in": "r²SCAN+U (U = 1 eV on Cr)", "starting_structure": "a measured one from the Crystallography Open Database"}, "values": {"filled_shells": {"K 3p": {"electrons_per_atom": 5.9, "centre_eV": -13.81, "lower_mark_eV": -14.7, "upper_mark_eV": -13.4}, "Cr 3d": {"electrons_per_atom": 4.1, "centre_eV": -2.16, "lower_mark_eV": -4.8, "upper_mark_eV": -0.3}, "O 2p": {"electrons_per_atom": 5.1, "centre_eV": -3.19, "lower_mark_eV": -4.8, "upper_mark_eV": -1.3}}, "shares_within_0.3_eV_of_the_valence_band_top_percent": {"Cr 3d": 59, "O 2p": 36, "the rest": 5}, "shares_within_0.3_eV_of_the_conduction_band_bottom_percent": {"Cr 3d": 73, "O 2p": 15, "the rest": 13}, "shares_of_the_highest_filled_state_percent": {"Cr 3d": 54, "O 2p": 40, "the rest": 5}, "shares_of_the_lowest_empty_state_percent": {"Cr 3d": 71, "O 2p": 5, "the rest": 24}}, "ground_state": {"method": "r²SCAN+U", "program": "our DFT code", "energy_above_hull_meV_per_atom": 0, "magnetic_order": "antiferromagnetic"}, "notes_on_the_results": {"notes": ["The highest energy at which K 3p holds most of the states is −13.11 eV, and the next band begins 7.25 eV above that.", "The remaining notes are on the crystal's structure and ground state.", "The lowest calculated mixture of competing phases rests on the fitted energy of Cr, with which that metal's compounds are usually off by 0.1 eV for each of its atoms, and seldom by over 0.3. Alloys and other metal-rich compounds of Cr are left out in r²SCAN+U, and one of them might lower the mixture."]}, "run_times": {"this_property": ["Our DFT code, r²SCAN+U single point with density of states (16 atoms, 243 k-points, 2,166-point k-mesh for the density of states, spin-polarised): 70 s on 16 vCPUs (AMD EPYC)."]}}